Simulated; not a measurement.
{"formula": "Cu3Mn5Cl16", "space_group": "Cm", "property": "Bader charges", "method": {"name": "r²SCAN+U (U = 1.7 eV on Mn), with Bader's analysis of the density", "program": "our DFT code", "known_error": "In our tests on over 100 crystals, our DFT code's and VASP's mean charges of an element differed by 0.01 e in the median, and by about 0.3 e at most, in perchlorates, where our DFT code's match a calculation with all the electrons."}, "notes": ["Sites are numbered by element in the order of the structure's list, and are given only where an element's atoms differ by 0.05 e or more.", "A Bader charge is not an oxidation state: in a salt it's usually smaller, and in an alloy it also counts how the atoms share the space.", "Our own script averages the atoms' charges, and gives any maximum of the density on a bond between two like atoms of a non-metal or metalloid to those atoms.", "The remaining notes are on the crystal's structure and ground state.", "r²SCAN binds monovalent Cu in halides too weakly against divalent Cu and the metal, by 0.3 to 0.5 eV for each Cu atom in our tests against measurement. So it makes the real CuCl, CuBr and CuI unstable, and halides with less Cu too stable.", "r²SCAN+U can choose the wrong magnetic order, or give one to a crystal that really has none."], "caution": "The crystal's structure or ground state is in some doubt; see the notes after the results.", "structure": {"cell": {"a": 12.726, "b": 7.112, "c": 11.789, "beta": 92.13}, "sites": [["Cu", "2a", 0, 0, 0], ["Cu", "4b", 0.0836, 0.2522, 0.5001], ["Mn", "2a", 0.3375, 0, 0.4966], ["Mn", "2a", 0.4947, 0, 0.7614], ["Mn", "2a", 0.8399, 0, 0.2637], ["Mn", "4b", 0.2524, 0.2515, 0.9994], ["Cl", "2a", 0.0102, 0, 0.3876], ["Cl", "2a", 0.1526, 0, 0.1085], ["Cl", "2a", 0.1578, 0, 0.6027], ["Cl", "2a", 0.3284, 0, 0.8788], ["Cl", "2a", 0.5146, 0, 0.3891], ["Cl", "2a", 0.6546, 0, 0.6155], ["Cl", "2a", 0.6792, 0, 0.1254], ["Cl", "2a", 0.8496, 0, 0.8861], ["Cl", "4b", 0.0843, 0.2493, 0.8776], ["Cl", "4b", 0.2571, 0.2475, 0.3738], ["Cl", "4b", 0.4161, 0.2596, 0.1284], ["Cl", "4b", 0.417, 0.2398, 0.6289]], "relaxed_in": "r²SCAN+U (U = 1.7 eV on Mn)", "starting_structure": "a calculated one from the Alexandria database"}, "values": {"mean_charges_e": {"Cu": 1.03, "Mn": 1.46, "Cl": -0.65}, "charges_of_unlike_sites_e": {"Cl1": -0.56, "Cl2": -0.61, "Cl3": -0.53, "Cl4": -0.73, "Cl5": -0.54, "Cl6": -0.54, "Cl7": -0.71, "Cl8": -0.62, "Cl9": -0.69, "Cl10": -0.71, "Cl11": -0.68, "Cl12": -0.7}, "mean_basin_volumes_Å3": {"Cu": 10.8, "Mn": 11.2, "Cl": 27.7}}, "ground_state": {"method": "r²SCAN+U", "program": "our DFT code", "energy_above_hull_meV_per_atom": 44, "magnetic_order": "ferrimagnetic", "kind_of_order_is_decided_in_this_method": false}, "notes_on_the_results": {"notes": ["The remaining notes are on the crystal's structure and ground state.", "The crystal's relaxation moved far from the starting structure.", "The magnetic order is undecided, since the lowest states are too close to rank with confidence.", "The crystal has moments on Cu, which has no U, and in our tests on such compounds so narrow a gap in r²SCAN+U was typically a seventh of HSE06's."]}, "run_times": {"this_property": ["Our DFT code, r²SCAN+U single point with Bader charges (24 atoms, 196 k-points, spin-polarised): 1.9 min on 16 vCPUs (AMD EPYC)."]}}